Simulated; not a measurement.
{"formula": "Li4Ho3YS8", "space_group": "R-3m", "property": "relaxed structure and formation energy", "method": {"name": "r²SCAN", "program": "our DFT code", "known_error": "On compounds of trivalent lanthanides with 4f in the core in our tests, it missed measured volumes by 1.5% and five formation enthalpies by 0.1 eV per atom on average. Its competing phases and elements may have used any of our builds. Put on one zero, their energies agreed within 0.13 meV per atom in nine of ten, but about one magnetic run in fifty ended in another state."}, "notes": ["A learned potential took the relaxation's first steps, and DFT finished it. No distortion of lower symmetry was looked for, except any that an order of spins or orbitals brings, so the crystal may be unstable against one.", "The hull is built from a list of measured and predicted phases of these elements, in the same method. Most of those were relaxed by a learned potential and then loosely by DFT, which in a few left the potential's cell as it was.", "A label such as Li1 counts that element's sites, in the structure's order.", "The formation energy is relative to bcc Li, hcp Ho (taken without spin, though weak 5d moments would lower that metal by about 20 meV per atom in r²SCAN with 4f frozen), hcp Y (ferromagnetic in r²SCAN, unlike the real metal; the moments lower that metal by about 40 meV per Y atom) and orthorhombic S₈.", "Our list of phases has no other structure of this formula, so none was compared.", "Ho is calculated as trivalent, with its 4f electrons held in the core, so their moment and levels are left out. Its PAW file is pslibrary's, regenerated with an added f projector that was set by agreement with VASP.", "Holding 4f in the core leaves false steps in formation energy from one lanthanide to the next. The energy above the hull mostly cancels these steps. A frozen 4f shell overstates the lanthanides' contraction. In our r²SCAN tests against measured cells, insulators' volumes were typically 2% too large with Pr or Nd and 1 to 2% too small with Dy to Tm, against 0.5% too large with Y, La or Lu.", "The gap in r²SCAN is usually too narrow, but the 4f levels that are left out, above all Pr's and Tb's, can really lie inside a wide gap, and make the real one narrower still."], "caution": "Some of these results are doubtful; see the notes after them.", "structure": {"cell": {"a": 7.779, "c": 18.497}, "sites": [["Li", "3a", 0, 0, 0], ["Li", "9e", 0.5, 0, 0], ["Ho", "9d", 0.5, 0, 0.5], ["Y", "3b", 0, 0, 0.5], ["S", "6c", 0, 0, 0.2494], ["S", "18h", 0.166, 0.834, 0.0837]], "relaxed_in": "r²SCAN", "before_relaxation": {"source": "a calculated one from the Alexandria database", "space_group": "R-3m", "cell": {"a": 7.801, "c": 18.525}, "sites": [["Li", "3a", 0, 0, 0], ["Li", "9e", 0.5, 0, 0], ["Ho", "9d", 0.5, 0, 0.5], ["Y", "3b", 0, 0, 0.5], ["S", "6c", 0, 0, 0.2498], ["S", "18h", 0.166, 0.834, 0.0833]]}}, "values": {"formation_energy_eV_per_atom": -2.13, "energy_above_hull_meV_per_atom": 0, "band_gap_eV": 2.36, "density_g_per_cm3": 4.46, "volume_Å3_per_atom": 20.2, "magnetic_order_without_4f_moments": "none", "dimensions_of_bonding": 3, "is_polar": false, "nearest_neighbours_Å": {"Ho–S": 2.72, "Li–S": 2.72, "Y–S": 2.73}, "neighbours": {"Li1": "6 S at 2.72 Å [LiS₆ octahedron]", "Li2": "6 S at 2.73 Å [LiS₆ octahedron]", "Ho": "6 S at 2.72 Å [HoS₆ octahedron]", "Y": "6 S at 2.73 Å [YS₆ octahedron]", "S1": "3 Ho at 2.72 Å and 3 Li at 2.73 Å", "S2": "2 Ho at 2.72 Å, 3 Li (1 at 2.72 and 2 at 2.73 Å) and 1 Y at 2.73 Å"}, "shortest_distances_of_other_pairs_Å": {"Li–Ho": 3.81, "Li–Y": 3.81, "Li–Li": 3.89, "Ho–Ho": 3.89, "Ho–Y": 3.89}, "lowest_mixture_of_other_formulas": [{"formula": "LiHoS2", "space_group": "R-3m", "share_of_atoms": 0.75, "formation_energy_eV_per_atom": -2.132, "structure_is_from": "the Materials Project"}, {"formula": "LiYS2", "space_group": "R-3m", "share_of_atoms": 0.25, "formation_energy_eV_per_atom": -2.123, "structure_is_from": "the Materials Project"}], "energy_above_that_mixture_meV_per_atom": 0}, "notes_on_the_results": {"notes": ["Through its 6 S, Li1 shares edges with 6 Li and 6 Ho, and corners with 6 Y. Through its 6 S, Li2 shares edges with 6 Li, 4 Ho and 2 Y, and corners with 6 Ho. Through its 6 S, Ho shares edges with 6 Li, 4 Ho and 2 Y, and corners with 6 Li. Through its 6 S, Y shares edges with 6 Li and 6 Ho, and corners with 6 Li.", "No moments survive from a start with parallel spins.", "Whether the band gap is direct is left open, since the calculated cell is nearly 4 copies of a smaller one, whose bands it folds together."]}, "run_times": {"relaxation_and_ground_state": ["The learned potential PET-OMat, first guess at the structure, which DFT may not use (16 atoms): 6 s on 4 vCPUs (Intel Xeon).", "Our DFT code, r²SCAN single point, 2 runs (16 atoms): 11 s (3×3×3 k-mesh, spin-polarised) and 15 s (5×5×5 k-mesh) on 4 vCPUs (Intel Xeon).", "Our DFT code, r²SCAN relaxation (16 atoms, 3×3×3 k-mesh, 6 steps): 13 s on 4 vCPUs (Intel Xeon).", "Our DFT code, r²SCAN single point with band energies (16 atoms, 3×3×3 k-mesh, bands at 49 k-points): 14 s on 16 vCPUs (Intel Xeon).", "Our DFT code, r²SCAN single point with band energies (16 atoms, 3×3×3 k-mesh, bands at 15 k-points): 11 s on 4 vCPUs (Intel Xeon).", "Together these used 7.5 vCPU-minutes."]}}